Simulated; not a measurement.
{"formula": "La5Ir2Ge5", "space_group": "C2/m", "property": "electric field gradients and quadrupole couplings", "method": {"name": "r²SCAN", "program": "dft", "known_error": "These runs use's own PAW data, which differ from the ground state's."}, "notes": ["The gradients are for atoms at rest. Vzz is the tensor's principal value of largest size. A coupling is the size of eQVzz/h, for the isotope's tabulated quadrupole moment Q (Stone, IAEA, INDC(NDS)-0833, 2021). A site's number counts its element's sites in the structure's order.", "Spin–orbit coupling is left out, which can move the gradients at and beside Ir. In our tests it moved some heavy elements' by next to nothing, and Bi's in Bi₂Se₃ by over half."], "values": {"sites": {"La1": {"Vzz_1e21_V_per_m2": 11.9, "asymmetry": 0.32, "isotope": "139La", "quadrupole_coupling_size_MHz": 59.3, "highest_NQR_line_MHz": 12.6}, "La2": {"Vzz_1e21_V_per_m2": 16.9, "asymmetry": 0.57, "isotope": "139La", "quadrupole_coupling_size_MHz": 84.1, "highest_NQR_line_MHz": 17.4}, "La3": {"Vzz_1e21_V_per_m2": 13.3, "asymmetry": 0.48, "isotope": "139La", "quadrupole_coupling_size_MHz": 66.5, "highest_NQR_line_MHz": 13.9}, "Ir": {"Vzz_1e21_V_per_m2": 37.8, "asymmetry": 0.27, "Vzz_axis": "at 84° to its shortest bond (to Ge)", "isotope": "191Ir", "quadrupole_coupling_size_MHz": 746, "highest_NQR_line_MHz": 378}, "Ge1": {"Vzz_1e21_V_per_m2": -11.6, "asymmetry": 0.6, "isotope": "73Ge", "quadrupole_coupling_size_MHz": 54.8, "highest_NQR_line_MHz": 8.86}, "Ge2": {"Vzz_1e21_V_per_m2": 13.2, "asymmetry": 0.06, "isotope": "73Ge", "quadrupole_coupling_size_MHz": 62.7, "highest_NQR_line_MHz": 10.4}, "Ge3": {"Vzz_1e21_V_per_m2": -7.22, "asymmetry": 0.65, "isotope": "73Ge", "quadrupole_coupling_size_MHz": 34.2, "highest_NQR_line_MHz": 5.5}}}, "structure": {"cell": {"a": 15.628, "b": 4.296, "c": 11.43, "beta": 128.38}, "sites": [["La", "2a", 0, 0, 0], ["La", "4i", 0.3009, 0, 0.4119], ["La", "4i", 0.3778, 0, 0.1863], ["Ir", "4i", 0.3843, 0, 0.7294], ["Ge", "2c", 0, 0, 0.5], ["Ge", "4i", 0.0557, 0, 0.3157], ["Ge", "4i", 0.3015, 0, 0.859]], "relaxed_in": "r²SCAN", "starting_structure": "a calculated one from the Alexandria database"}, "ground_state": {"method": "r²SCAN", "program": "dft", "energy_above_hull_meV_per_atom": 84, "magnetic_order": "none"}, "notes_on_the_results": {"notes": ["By Löwdin's projections in the DFT code, Ir's d orbitals hold 8.07 electrons, and dxy + dx²−y² − (dxz + dyz)/2 − dz² is −0.14, with z along the axis of Vzz. These counts move charge from anions to cations, so they compare only between sites with like neighbours, and to about 0.03 electron. A positive imbalance makes Vzz more positive, but uneven p orbitals, which aren't counted, often outweigh it.", "The gradient at Ir is less sure than the known error says.", "At La1, La2, La3, Ge1, Ge2 and Ge3, a coarser mesh of k-points may change the gradient by up to a quarter, or by 0.04 × 10²¹ V/m² where it is small."]}, "run_times": {"this_property": ["r²SCAN single point with electric field gradients (12 atoms, 640 k-points): 4.5 min on 4 vCPUs (Intel Xeon).", "r²SCAN single point with electric field gradients on a coarser k-mesh as a check (12 atoms, 300 k-points): 82 s on 4 vCPUs (Intel Xeon).", "r²SCAN single point (12 atoms, 300 k-points): 38 s on 16 vCPUs (Intel Xeon).", "Together these used 34 vCPU-minutes."]}}